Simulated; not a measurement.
{"formula": "HgCd4Se5", "space_group": "P3m1", "property": "Bader charges", "method": {"name": "r²SCAN+rVV10, with Bader's analysis of the density", "program": "our DFT code", "known_error": "In our tests on over 100 crystals, our DFT code's and VASP's mean charges of an element differed by 0.01 e in the median, and by about 0.3 e at most, in perchlorates, where our DFT code's match a calculation with all the electrons."}, "notes": ["Sites are numbered by element in the order of the structure's list, and are given only where an element's atoms differ by 0.05 e or more.", "A Bader charge is not an oxidation state: in a salt it's usually smaller, and in an alloy it also counts how the atoms share the space.", "Our own script averages the atoms' charges, and gives any maximum of the density on a bond between two like atoms of a non-metal or metalloid to those atoms.", "The values leave out spin–orbit coupling."], "caution": "The crystal's structure or ground state is in some doubt; see the notes after the results.", "values": {"mean_charges_e": {"Hg": 0.44, "Cd": 0.82, "Se": -0.74}, "charges_of_unlike_sites_e": {"Se1": -0.72, "Se2": -0.72, "Se3": -0.82, "Se4": -0.82, "Se5": -0.81, "Se6": -0.54, "Se7": -0.82, "Se8": -0.82, "Se9": -0.82, "Se10": -0.54}, "mean_basin_volumes_Å3": {"Hg": 27.0, "Cd": 22.2, "Se": 33.9}}, "structure": {"cell": {"a": 4.322, "c": 35.27}, "sites": [["Hg", "1a", 0, 0, 0], ["Hg", "1a", 0, 0, 0.2008], ["Cd", "1a", 0, 0, 0.4006], ["Cd", "1a", 0, 0, 0.6], ["Cd", "1a", 0, 0, 0.7995], ["Cd", "1b", "1/3", "2/3", 0.0998], ["Cd", "1b", "1/3", "2/3", 0.3008], ["Cd", "1b", "1/3", "2/3", 0.5003], ["Cd", "1b", "1/3", "2/3", 0.6997], ["Cd", "1b", "1/3", "2/3", 0.8991], ["Se", "1a", 0, 0, 0.0755], ["Se", "1a", 0, 0, 0.2763], ["Se", "1a", 0, 0, 0.4756], ["Se", "1a", 0, 0, 0.6751], ["Se", "1a", 0, 0, 0.8745], ["Se", "1b", "1/3", "2/3", 0.175], ["Se", "1b", "1/3", "2/3", 0.3759], ["Se", "1b", "1/3", "2/3", 0.5753], ["Se", "1b", "1/3", "2/3", 0.7748], ["Se", "1b", "1/3", "2/3", 0.9742]], "relaxed_in": "r²SCAN+rVV10", "starting_structure": "a calculated one from the Materials Project"}, "ground_state": {"method": "r²SCAN+rVV10", "program": "our DFT code", "energy_above_hull_meV_per_atom": 7, "magnetic_order": "none"}, "notes_on_the_results": {"notes": ["The remaining notes are on the crystal's structure and ground state.", "The ground state's band edges weren't searched for again with spin–orbit coupling, so its gap with that may be too wide.", "In r²SCAN+rVV10, a gap as narrow as this crystal's is often half the real one, or less."]}, "run_times": {"this_property": ["Our DFT code, r²SCAN+rVV10 single point with Bader charges (20 atoms, 144 k-points): 41 s on 16 vCPUs (AMD EPYC)."]}}